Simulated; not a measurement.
{"material": "amorphous Hf₀.₆Ti₀.₄O₂ on 4H-SiC", "family": "amorphous insulators on GaN and silicon carbide", "design": {"channel": "4H-SiC", "host": "Hf", "guest": "Ti", "share": 0.4, "nitrogen": 0}, "what": "one cell of amorphous Hf₀.₆Ti₀.₄O₂", "formula": "Hf21Ti14O70", "method": "Quenched from the melt with the learned potential PET-MAD, which also gave the vibrations, and relaxed with its cell in r²SCAN (our DFT code). The gap with vibrations is from one snapshot, so its difference from the gap at rest is noisy. A gap is at Γ. It passes over one filled level for every 20 anions, and up to as many empty ones that are spread over fewer than ten atoms. The optical permittivity is from r²SCAN in VASP.", "check_against_measurements": {"summary": "Barriers for holes were compared with 18 photoemission values from three groups, mostly of simple oxides on GaN. A change of insulator within one group's values was 0.63 eV off, against 1.03 eV for predicting no change, but among the metal oxides alone it was hardly better than predicting no change. Barriers for electrons failed the same check (1.6 eV off, no better than no change), and oxynitrides, the interface's own dipole and the other properties are unchecked.", "properties": {"barrier for holes": {"bar": "missed, with an error in a change of 0.63 eV, where 0.5 was allowed and predicting no change gives 1.03", "least_change_taken_as_resolved": "0.65 eV"}}, "failed": {"barrier for electrons": "an error in a change of 1.63 eV, against a bar of 0.50 and 1.60 for predicting no change"}}, "known_limit": "Against 12 measured cases on GaN and SiC, ten of this method's conduction edges were within about 0.8 eV, as often high as low. MgO's was about 3 eV too low, and that of an oxide of Al and Ti 1.5 eV too high. So a change in the barrier for electrons between insulators was no better than predicting none.", "caveats": ["By our own rule, a cell is partly crystallised if its cations' strongest Bragg peak is over half a perfect crystal's. Glassy ones have 0.15 to 0.4 of it, and some lie between.", "The hybrid's gaps of these glasses can miss those of real films by about 2 eV either way. Silica's is 9.9 eV against a measured 8.9 (Afanas'ev and Stesmans, 2000), and MgO's barriers on GaN are 2.3 eV for holes and 0.1 for electrons, against a measured 1.2 and 2.8 (Supardan and colleagues, 2019)."], "quench_ps": 13.8, "partly_crystallised": false, "density_g_cm3": 6.506, "optical_permittivity_zz": 4.265, "gap_ev": {"r2scan": 3.719, "hse06": 4.971, "dielectric_dependent_pbe0": 5.589, "dielectric_dependent_pbe0_with_vibrations": 5.538}, "cations": {"Hf": {"anions_around": 6.143, "median_bond_angstrom": 2.098}, "Ti": {"anions_around": 5.5, "median_bond_angstrom": 1.933}}, "largest_force_left_ev_angstrom": 0.04, "structure_from_learned_potential": {"lattice_angstrom": [[11.187, 0.0, 0.0], [0.0, 11.187, 0.0], [0.0, 0.0, 11.187]], "sites_fractional": [["Hf", 0.61, 0.1287, 0.8173], ["O", 0.5416, 0.1044, 0.4287], ["Hf", 0.8935, 0.5055, 0.9958], ["Ti", 0.5951, 0.9768, 0.0751], ["Hf", 0.2062, 0.6055, 0.4955], ["O", 0.9997, 0.3072, 0.3019], ["O", 0.9003, 0.951, 0.6388], ["Ti", 0.2834, 0.9205, 0.5231], ["Ti", 0.7681, 0.8473, 0.7245], ["O", 0.0732, 0.0017, 0.7862], ["Ti", 0.2833, 0.6948, 0.799], ["O", 0.9134, 0.7208, 0.6915], ["O", 0.6184, 0.9413, 0.7474], ["O", 0.5415, 0.522, 0.7868], ["O", 0.7743, 0.2493, 0.488], ["O", 0.2241, 0.0772, 0.9407], ["O", 0.8593, 0.4521, 0.3938], ["Hf", 0.3847, 0.7777, 0.0616], ["O", 0.2673, 0.4598, 0.5963], ["O", 0.8099, 0.7874, 0.2186], ["O", 0.8858, 0.5211, 0.1829], ["Hf", 0.2693, 0.3326, 0.4148], ["O", 0.5952, 0.0691, 0.219], ["Hf", 0.9441, 0.3116, 0.4868], ["Hf", 0.2469, 0.0767, 0.7673], ["O", 0.8336, 0.8913, 0.8567], ["Ti", 0.4611, 0.882, 0.723], ["O", 0.3292, 0.6992, 0.2216], ["O", 0.3104, 0.5295, 0.8102], ["O", 0.9941, 0.452, 0.6151], ["O", 0.7174, 0.5372, 0.0034], ["O", 0.9037, 0.7875, 0.4306], ["O", 0.2259, 0.2026, 0.3008], ["O", 0.7634, 0.0101, 0.0609], ["Hf", 0.7217, 0.812, 0.3883], ["O", 0.7688, 0.1289, 0.7369], ["O", 0.9131, 0.6908, 0.9927], ["Ti", 0.4795, 0.9801, 0.3121], ["Hf", 0.4473, 0.1357, 0.5786], ["O", 0.0558, 0.1279, 0.1234], ["O", 0.0516, 0.5953, 0.4289], ["O", 0.1321, 0.7718, 0.8556], ["Hf", 0.9569, 0.9584, 0.4552], ["Hf", 0.5993, 0.6361, 0.6441], ["O", 0.5287, 0.0531, 0.9599], ["Hf", 0.5981, 0.6297, 0.9342], ["O", 0.7457, 0.5298, 0.5944], ["O", 0.1099, 0.9056, 0.5466], ["Hf", 0.8214, 0.8361, 0.0468], ["O", 0.6812, 0.7814, 0.567], ["O", 0.2583, 0.7654, 0.4389], ["O", 0.2771, 0.8957, 0.709], ["O", 0.0619, 0.7206, 0.2198], ["Ti", 0.3923, 0.5431, 0.2117], ["Ti", 0.8563, 0.3598, 0.2327], ["O", 0.7247, 0.6301, 0.3663], ["O", 0.6866, 0.7078, 0.7893], ["O", 0.287, 0.2551, 0.7256], ["O", 0.4356, 0.7203, 0.6709], ["O", 0.26, 0.6582, 0.9785], ["Ti", 0.0716, 0.0425, 0.9878], ["O", 0.3125, 0.4434, 0.0974], ["O", 0.4789, 0.6208, 0.0696], ["O", 0.8225, 0.181, 0.2106], ["Ti", 0.2231, 0.4848, 0.968], ["Hf", 0.09, 0.7302, 0.0312], ["O", 0.2805, 0.4988, 0.3517], ["O", 0.9829, 0.1348, 0.4341], ["O", 0.5255, 0.4961, 0.5492], ["O", 0.4305, 0.0587, 0.754], ["O", 0.4147, 0.7947, 0.8778], ["Hf", 0.1352, 0.3553, 0.6982], ["O", 0.5526, 0.8486, 0.3488], ["Hf", 0.4298, 0.4105, 0.6801], ["Hf", 0.1958, 0.8318, 0.274], ["O", 0.0782, 0.5421, 0.0261], ["Hf", 0.9186, 0.6368, 0.3186], ["O", 0.4125, 0.2968, 0.5105], ["Hf", 0.7069, 0.1538, 0.3503], ["O", 0.8792, 0.4901, 0.8189], ["O", 0.8835, 0.3342, 0.0619], ["O", 0.0748, 0.9682, 0.3102], ["Ti", 0.9225, 0.0959, 0.7486], ["O", 0.7794, 0.9906, 0.3989], ["O", 0.1294, 0.3049, 0.5101], ["Ti", 0.077, 0.1476, 0.2837], ["O", 0.4502, 0.9192, 0.1502], ["O", 0.0005, 0.9, 0.0332], ["O", 0.4476, 0.9355, 0.5607], ["O", 0.6927, 0.3401, 0.2876], ["O", 0.9379, 0.1284, 0.9192], ["O", 0.6354, 0.8104, 0.019], ["O", 0.1381, 0.3792, 0.8733], ["Hf", 0.664, 0.471, 0.4112], ["O", 0.0037, 0.2212, 0.6823], ["O", 0.1755, 0.6831, 0.66], ["Hf", 0.0577, 0.8322, 0.7035], ["O", 0.2733, 0.085, 0.5642], ["O", 0.5187, 0.5018, 0.2973], ["O", 0.22, 0.8575, 0.0969], ["Ti", 0.8211, 0.1758, 0.037], ["O", 0.317, 0.9631, 0.3553], ["O", 0.6964, 0.2176, 0.9508], ["Ti", 0.8835, 0.5559, 0.6776], ["O", 0.5338, 0.2542, 0.7046]]}, "structure_after_r2scan": {"lattice_angstrom": [[11.329, -0.358, -0.042], [-0.358, 11.179, -0.068], [-0.042, -0.068, 11.174]], "sites_fractional": [["Hf", 0.6137, 0.123, 0.8162], ["O", 0.5535, 0.0989, 0.4284], ["Hf", 0.8609, 0.5091, 0.0028], ["Ti", 0.5978, 0.9717, 0.0715], ["Hf", 0.2218, 0.609, 0.5024], ["O", 0.0057, 0.3115, 0.3072], ["O", 0.9112, 0.9496, 0.6309], ["Ti", 0.2791, 0.929, 0.5222], ["Ti", 0.7532, 0.8848, 0.7158], ["O", 0.078, 0.0124, 0.783], ["Ti", 0.2463, 0.6909, 0.8152], ["O", 0.9327, 0.7028, 0.6782], ["O", 0.5984, 0.9328, 0.7616], ["O", 0.5203, 0.5294, 0.7802], ["O", 0.7999, 0.2287, 0.4932], ["O", 0.229, 0.0793, 0.9435], ["O", 0.866, 0.4479, 0.4046], ["Hf", 0.3714, 0.7715, 0.0605], ["O", 0.2943, 0.4703, 0.6038], ["O", 0.7774, 0.8215, 0.1969], ["O", 0.8745, 0.5212, 0.1937], ["Hf", 0.2772, 0.3371, 0.4234], ["O", 0.6098, 0.0511, 0.2226], ["Hf", 0.959, 0.3107, 0.4958], ["Hf", 0.258, 0.088, 0.7704], ["O", 0.8537, 0.8797, 0.8387], ["Ti", 0.4441, 0.872, 0.719], ["O", 0.3244, 0.6982, 0.223], ["O", 0.2286, 0.5216, 0.816], ["O", 0.0024, 0.4468, 0.6331], ["O", 0.6902, 0.5383, 0.0007], ["O", 0.9085, 0.7879, 0.4085], ["O", 0.2284, 0.2121, 0.3039], ["O", 0.7617, 0.0176, 0.0403], ["Hf", 0.7289, 0.8141, 0.3652], ["O", 0.7657, 0.0743, 0.7345], ["O", 0.8986, 0.6916, 0.007], ["Ti", 0.4881, 0.967, 0.3142], ["Hf", 0.4585, 0.1326, 0.5742], ["O", 0.0544, 0.1363, 0.1201], ["O", 0.0665, 0.5851, 0.4383], ["O", 0.1159, 0.7738, 0.8611], ["Hf", 0.9656, 0.9596, 0.4505], ["Hf", 0.6146, 0.6486, 0.6365], ["O", 0.5346, 0.0609, 0.9662], ["Hf", 0.5843, 0.6368, 0.9267], ["O", 0.7478, 0.5347, 0.5933], ["O", 0.1105, 0.9022, 0.5432], ["Hf", 0.819, 0.8468, 0.026], ["O", 0.7031, 0.7968, 0.5689], ["O", 0.2581, 0.7701, 0.4392], ["O", 0.2721, 0.9016, 0.7093], ["O", 0.0589, 0.7156, 0.2253], ["Ti", 0.3854, 0.545, 0.2104], ["Ti", 0.8612, 0.3561, 0.2429], ["O", 0.7342, 0.6311, 0.3632], ["O", 0.6826, 0.716, 0.7876], ["O", 0.299, 0.2698, 0.733], ["O", 0.4551, 0.7291, 0.6477], ["O", 0.2365, 0.6533, 0.9898], ["Ti", 0.0746, 0.0501, 0.9854], ["O", 0.2898, 0.4478, 0.1084], ["O", 0.4653, 0.6233, 0.0638], ["O", 0.8251, 0.1815, 0.2088], ["Ti", 0.1856, 0.4687, 0.9807], ["Hf", 0.0753, 0.728, 0.0398], ["O", 0.2895, 0.503, 0.3609], ["O", 0.004, 0.1359, 0.4348], ["O", 0.5367, 0.4985, 0.5393], ["O", 0.4331, 0.0672, 0.7549], ["O", 0.3925, 0.7779, 0.8703], ["Hf", 0.1523, 0.3738, 0.7152], ["O", 0.5538, 0.8389, 0.3605], ["Hf", 0.4483, 0.4014, 0.6672], ["Hf", 0.1959, 0.8357, 0.2756], ["O", 0.0495, 0.5366, 0.0222], ["Hf", 0.9299, 0.6217, 0.3384], ["O", 0.4223, 0.2912, 0.5045], ["Hf", 0.7177, 0.1462, 0.354], ["O", 0.8653, 0.4903, 0.8267], ["O", 0.8813, 0.3406, 0.0682], ["O", 0.083, 0.9719, 0.3055], ["Ti", 0.933, 0.0922, 0.7466], ["O", 0.7931, 0.9887, 0.3983], ["O", 0.1431, 0.3159, 0.5266], ["Ti", 0.0809, 0.153, 0.2821], ["O", 0.4551, 0.9082, 0.1507], ["O", 0.0012, 0.9045, 0.0326], ["O", 0.4411, 0.9407, 0.5602], ["O", 0.6958, 0.3289, 0.3026], ["O", 0.9431, 0.1303, 0.9154], ["O", 0.6297, 0.8142, 0.0009], ["O", 0.128, 0.3394, 0.8927], ["Hf", 0.6572, 0.4749, 0.4006], ["O", 0.9997, 0.2214, 0.6804], ["O", 0.177, 0.6887, 0.6618], ["Hf", 0.0521, 0.8354, 0.7025], ["O", 0.2789, 0.0919, 0.5671], ["O", 0.518, 0.4986, 0.2867], ["O", 0.2165, 0.8553, 0.1007], ["Ti", 0.8298, 0.1811, 0.0294], ["O", 0.3243, 0.967, 0.3537], ["O", 0.7157, 0.2239, 0.932], ["Ti", 0.8855, 0.5462, 0.6807], ["O", 0.5539, 0.2504, 0.6947]]}, "run_times": ["r²SCAN and HSE06 on the channel's crystal in our DFT code (8 atoms): 8 s on 16 vCPUs (Intel Xeon).", "melt, quench and vibrations of the glass with PET-MAD, 6 runs (105 atoms): 1,919 to 3,175 s each on 4 vCPUs (AMD EPYC).", "r²SCAN relaxation of the glass in our DFT code, 6 runs (105 atoms): 136 to 359 s each on 16 vCPUs (AMD EPYC).", "levels of the glass in our DFT code, once with HSE06 and twice with dielectric-dependent PBE0, 6 runs (105 atoms): 445 to 846 s each on 16 vCPUs (AMD EPYC, Intel Xeon).", "melt and quench of the insulator on the channel with PET-MAD, 10 runs (270 atoms): 903 to 2,953 s each on 16 vCPUs (AMD EPYC, Intel Xeon).", "r²SCAN relaxation of the stack in our DFT code, 10 runs (366 atoms): 216 to 554 s each on 16 vCPUs (AMD EPYC, Intel Xeon)."]}